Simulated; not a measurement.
{"formula": "Eu2H3Br", "space_group": "P-3m1", "property": "dielectric response", "method": {"name": "r²SCAN finite displacements for the vibrations and the Born charges, by forces and Berry phases, and HSE06 perturbation theory for the electronic permittivity, at 0 K, in its magnetic order", "program": "dft", "known_error": "In our tests of this method on magnetic insulators in which HSE06 gave a value, most of them with a U, the electronic permittivity was typically 5% from the measured one (12 crystals, whose mean errors reached 10%), and the static one typically 7% (15, many measured at room temperature, whose mean errors reached 21%)."}, "notes": ["The indices and the reflectance, at normal incidence, hold well below the gap and above the vibrations, and the polarisability is by Clausius and Mossotti's relation. A single permittivity is a mean over directions, and the single index and the reflectance follow from the mean electronic permittivity. The principal indices are listed lowest first, and the birefringence is their spread.", "Tensors have x along a and y in the plane of a and b, and a Born tensor is that of the atom at its site's listed position, with a row for each direction of the field. An element's sites are numbered in the structure's order.", "The listed frequencies are harmonic, at Γ and transverse, with each degenerate set given once. Stability away from Γ wasn't calculated.", "The remaining notes are on the crystal's structure and ground state.", "r²SCAN can make the volume of a compound of divalent Eu 5% too small.", "r²SCAN puts europium's filled 4f states too high, so the real gap may be much wider than r²SCAN's.", "r²SCAN can choose the wrong magnetic order, or give one to a crystal that really has none."], "caution": "Some of these results are doubtful; see the notes after them.", "values": {"static_permittivity": 13.0, "electronic_permittivity": 5.02, "ionic_permittivity": 7.99, "refractive_index": 2.24, "principal_refractive_indices": [2.127, 2.296, 2.296], "birefringence": 0.169, "reflectance_below_the_gap": 0.147, "electronic_polarisability_Å3_per_formula_unit": 13.8, "static_permittivity_tensor": [[15.4, 0, 0], [0, 15.4, 0], [0, 0, 8.19]], "electronic_permittivity_tensor": [[5.27, 0, 0], [0, 5.27, 0], [0, 0, 4.52]], "born_charges_e": [{"site": "Eu", "mean": 2.26, "tensor": [[2.43, 0, 0], [0, 2.43, 0], [0, 0, 1.92]]}, {"site": "H1", "mean": -1.21, "tensor": [[-1.43, 0, 0], [0, -1.43, 0], [0, 0, -0.75]]}, {"site": "H2", "mean": -1.01, "tensor": [[-1.13, 0, 0], [0, -1.13, 0], [0, 0, -0.78]]}, {"site": "Br", "mean": -1.29, "tensor": [[-1.17, 0, 0], [0, -1.17, 0], [0, 0, -1.54]]}], "infrared_active_frequencies_cm-1": [89, 121, 492, 678, 829, 1043], "permittivity_that_each_adds": [1.5, 0.74, 5.01, 0.19, 0.29, 0.26], "other_optical_frequencies_cm-1": [75, 127, 828, 1003], "highest_polar_longitudinal_frequency_cm-1": 1101}, "structure": {"cell": {"a": 4.06, "c": 7.079}, "sites": [["Eu", "2d", "1/3", "2/3", 0.1902], ["H", "1a", 0, 0, 0], ["H", "2d", "1/3", "2/3", 0.8522], ["Br", "1b", 0, 0, 0.5]], "relaxed_in": "r²SCAN", "starting_structure": "a calculated one from the Materials Project"}, "ground_state": {"method": "r²SCAN", "program": "dft", "energy_above_hull_meV_per_atom": 0, "magnetic_order": "ferromagnetic", "kind_of_order_is_decided_in_this_method": false}, "notes_on_the_results": {"notes": ["Perturbation theory here doesn't take r²SCAN with spin, so the electronic permittivity is HSE06's, on the same structure. The DFT code puts the error of ε∞ from its k-points at 0.12, or 2.4% of its mean, which is within the 5% that we allow. In our tests HSE06's electronic permittivity was 5% below the measured one in MnO, but 20 and 51% above it in two compounds of Eu.", "Of the 7.99 that the ions add to the mean permittivity, 5.01 comes from the vibration at 492 cm⁻¹ (kinetic energy 99% H), 1.50 from that at 89 cm⁻¹ (79% Br and 21% Eu) and 0.74 from that at 121 cm⁻¹ (79% Br and 21% Eu). The polar vibrations' mean frequency, weighted by what each adds and taken over inverse squares, is 174 cm⁻¹.", "The lowest optical vibration's kinetic energy is 100% Eu, and the highest one's 100% H.", "Where the gap without exact exchange is narrow or closed, as it is here, HSE06's electronic permittivity can be far off.", "The structure's symmetry forbids piezoelectricity.", "For comparison, the crystal was relaxed again and calculated wholly in PBEsol, with a U of 8.8 eV on Eu. Its volume there is 1.2% smaller. Its gap on the k-mesh is then 0.80 eV. That gives a mean electronic permittivity of 5.72 and a static one of 13.4, with the lowest vibration at 77 cm⁻¹. That relaxation, and any run in PBEsol with phonons or Berry phases, count in this record's times, but not in its values.", "The remaining notes are on the crystal's structure and ground state.", "The magnetic order is undecided, since the lowest states are too close to rank with confidence.", "The gap depends on the order: in r²SCAN and on the same k-points, another state, with opposed spins and no net moment, has a gap that is 0.27 eV wider."]}, "run_times": {"this_property": ["r²SCAN finite-difference Γ-point phonons with their ground state (6 atoms, 450 k-points, spin-polarised): 60 s on 16 vCPUs (AMD EPYC).", "r²SCAN single point with Berry-phase polarisation, 7 runs (6 atoms, 486 k-points, spin-polarised): 10 to 33 s each on 4 vCPUs (AMD EPYC), summing to 3.3 min.", "HSE06 single point (6 atoms, 81 k-points, spin-polarised): 10 s on 16 vCPUs (AMD EPYC).", "HSE06 DFPT permittivity and Born charges with their ground state (6 atoms, 81 k-points, 2,496-point k-mesh for the field's response in a reduced basis, 18-point k-mesh for the exact exchange in that response, spin-polarised): 20 min on 32 vCPUs (Intel Xeon).", "PBEsol+U single point, 3 runs (6 atoms, spin-polarised): from 5 s (144 k-points) to 9 s (576 k-points) on 4 vCPUs (AMD EPYC), summing to 22 s.", "PBEsol+U relaxation (6 atoms, 196 k-points, spin-polarised, 5 steps): 13 s on 4 vCPUs (AMD EPYC).", "PBEsol+U single point with band energies, 3 runs (6 atoms, 450 k-points, spin-polarised): from 6 s (bands at 15 k-points) to 21 s (bands at 175 k-points) on 4 vCPUs (AMD EPYC), summing to 34 s.", "PBEsol+U DFPT Γ-point phonons, permittivity and Born charges with their ground state (6 atoms, 288 k-points, 1,944-point k-mesh for the density and further k-points of its own for the field's response, spin-polarised): 2.1 min on 16 vCPUs (AMD EPYC).", "Together these used 12 vCPU-hours."]}}